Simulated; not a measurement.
{"formula": "BaYCuTe3", "space_group": "Cmcm", "property": "point defect", "of": {"defect": "Cu on Y's site"}, "method": {"name": "HSE06 supercell at one k-point, with the atoms held where r²SCAN+rVV10 left them after a search in PBEsol, and corrected for its size", "program": "VASP 6.6.1, with our DFT code for the band gap and the permittivities, our DFT code for the step to the valence-band top, and pydefect 0.10.1 for the correction", "known_error": "This sort of defect wasn't checked systematically, but donors' levels deeper than 0.1 eV were 0.3 eV from measured ones on average, and anion vacancies' 0.5 eV. Any check of this hybrid's levels against measurement, here or in the notes, used r²SCAN's step from the supercell's highest filled level to the valence-band top. None was repeated with the hybrid's own step, which is used here. That step is calculated in our DFT code, and is taken to be the same in VASP."}, "notes": ["Charges from +2 to −4 were calculated, in a supercell of 48 atoms whose images lie 9.9 Å apart. There, at one mean-value k-point, away from Γ, VASP relaxed 26 defect structures with PBEsol, and then, with r²SCAN+rVV10, the best at each charge that the defect held. A relaxation stops, often at its first step in the second functional, once it is predicted to gain under 4 meV more in the first or 8 meV in the second, and that gain is counted. One that runs out of steps may have up to 50 meV left. The size correction (after Kumagai and Oba) uses a static permittivity of 13.5 to 17.6 by axis.", "Where Cu has a partly filled d or f shell, its levels are less sure, since its structures and spins come from semilocal functionals, and a hybrid too can misplace such a shell.", "Each charge's spin was chosen at a k-point that splits degenerate levels, and in PBEsol unless another came close there, so a higher one may be the true one. Only the nearest neighbours are listed, so longer bonds may be left out.", "The remaining notes are on the crystal's structure and ground state.", "r²SCAN+rVV10 puts Cu's and Ag's filled d levels too high, so such a compound's gap is typically 0.6 to 1.1 eV too narrow, and can close.", "With spin–orbit coupling a gap in r²SCAN+rVV10 is usually too narrow, so it needn't be nearer the real one than the gap without."], "caution": "Some of these results are doubtful; see the notes after them.", "structure": {"cell": {"a": 4.41, "b": 14.79, "c": 11.355}, "sites": [["Ba", "4c", 0, 0.2507, 0.25], ["Y", "4a", 0, 0, 0], ["Cu", "4c", 0, 0.5334, 0.25], ["Te", "4c", 0, 0.9306, 0.25], ["Te", "8f", 0, 0.3625, 0.5613]], "relaxed_in": "r²SCAN+rVV10", "starting_structure": "a measured one from the Crystallography Open Database"}, "values": {"host_band_gap_eV": 1.16, "stable_charges": [0, -1, -2], "transition_levels": [{"charges": "0/-1", "above_valence_band_eV": null, "below_conduction_band_eV": null}, {"charges": "-1/-2", "above_valence_band_eV": null, "below_conduction_band_eV": null}]}, "ground_state": {"method": "r²SCAN+rVV10", "program": "our DFT code", "energy_above_hull_meV_per_atom": 0, "magnetic_order": "none"}, "notes_on_the_results": {"notes": ["VASP then ran HSE06 on five of the defect's structures and on the perfect cell, with the atoms held. Those are the states that were stable in r²SCAN or might become so, with any other spin that lay lowest in PBEsol but that neither of the two could hold, and the hybrid hasn't tested any other charge. The valence-band top is the perfect cell's highest level, moved by HSE06's own step from its k-point to the true top, and the gap of 1.2 eV is HSE06's by our DFT code. These values leave out spin–orbit coupling, which narrows the ground state's gap by 0.19 eV. The step from the perfect cell's highest filled level to the valence-band top is 0.34 eV, by two HSE06 runs in our DFT code on r²SCAN+rVV10's structures: the perfect supercell at its one k-point, and the crystal's own cell on a k-mesh. Having only one k-point shifts that level, usually downwards through the exact exchange, and counting the step from it cancels that error.", "A carrier is widely spread in the hybrid. In so small a cell its exchange with itself and the size correction then make its level too deep, so that isn't settled. In our tests such acceptors came out 0.15 to 0.35 eV deeper than measured.", "As the Fermi level rises through the gap, the defect's charge goes from 0 to −1, then −2. (0/−1) isn't settled, and came out 0.02 eV above the valence-band top and 1.14 eV below the conduction-band bottom. (−1/−2) isn't settled, and came out 0.25 eV above the valence-band top and 0.92 eV below the conduction-band bottom. No positive state was found to be stable in the gap (though the crossing (+1/0) lies only 0.18 eV inside the valence band).", "At a charge of −2, it has 2 Cu at 2.47 to 3.75 Å, 3 Te at 2.50 to 2.54 Å and 1 Y at 3.11 Å, where Y had 6 Te at 3.02 to 3.08 Å and 4 Cu at 3.63 Å (of which 2 Cu are now 4.38 to 5.17 Å away and 3 Te are now 3.87 to 4.46 Å away), and lies 1.7 Å off the site. At a charge of −1, with one unpaired electron, it has 2 Cu at 2.50 to 3.67 Å, 3 Te at 2.50 to 2.54 Å and 1 Y at 3.13 Å, where Y had 6 Te at 3.02 to 3.08 Å and 4 Cu at 3.63 Å (of which 2 Cu are now 4.37 to 5.13 Å away and 3 Te are now 3.77 to 4.43 Å away), and lies 1.6 Å off the site. At a charge of 0, it has 4 Te at 2.55 to 2.81 Å and 2 Cu at 2.96 to 3.06 Å, where Y had 6 Te at 3.02 to 3.08 Å and 4 Cu at 3.63 Å (of which 2 Cu are now 4.41 to 4.51 Å away and 2 Te are now 4.16 to 4.20 Å away), and lies 1.2 Å off the site.", "At a charge of 0 a carrier has a wide orbital, which in so small a cell gains up to 0.09 eV too much by exchange with itself, so it may be bound that much less."]}, "run_times": {"this_property": ["Our DFT code, r²SCAN single point, 2 runs (12 atoms): 10 s (24 k-points) and 18 s (120 k-points) on 4 vCPUs (AMD EPYC).", "Our DFT code, r²SCAN single point with band energies (12 atoms, 80 k-points, bands at 82 k-points): 15 s on 16 vCPUs (AMD EPYC).", "Our DFT code, r²SCAN single point with band energies (12 atoms, 80 k-points, bands at 17 k-points): 11 s on 4 vCPUs (AMD EPYC).", "Our DFT code, HSE06 single point with band energies (12 atoms, 48 k-points, bands at 1 k-point): 3.0 min on 16 vCPUs (AMD EPYC).", "Our DFT code, HSE06 single point (12 atoms, 48 k-points): 2.6 min on 16 vCPUs (AMD EPYC).", "Our DFT code, r²SCAN single point with band energies (12 atoms, 81 k-points, bands at 4 k-points): 20 s on 4 vCPUs (AMD EPYC).", "Our DFT code, r²SCAN DFPT Γ-point phonons, permittivity and Born charges with their ground state (12 atoms, 80 k-points, 605-point k-mesh for the density and further k-points of its own for the field's response): 2.7 min on 16 vCPUs (AMD EPYC).", "pydefect, finite-size charge corrections, 33 runs: 2 to 3 s each on 4 vCPUs (AMD EPYC), summing to 69 s.", "Our DFT code, HSE06 single point of the perfect supercell for the step to the valence-band top (48 atoms, 1 k-point): 56 s on 16 vCPUs (Intel Xeon).", "Our DFT code, HSE06 single point with band edges for the step to the valence-band top (12 atoms, 72 k-points): 72 s on 16 vCPUs (Intel Xeon).", "Its runs, timed or not, include those on the perfect crystal, and the semilocal search for the defect's structures."]}}